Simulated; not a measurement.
{"material": "P4/nmm LaOCl(001) on P-6m2 WC(10-10)", "what": "A dielectric film's permittivity, and the inverse capacitance of its ideal interface, calculated in r²SCAN+rVV10", "check_against_measurements": "The interface capacitance from this method failed its check against measurements, so it is only an ideal, abrupt interface's and shouldn't be taken for a real device's. On six measured capacitors it did worse than guessing, being about 60 m²/F too low for two of amorphous Al₂O₃, for which sapphire stood in, and from 7 too low to 9 too high for the others. The permittivities were far better than guessing, but also missed the bars that were set beforehand: the static one through a few crystals with soft modes, and the electronic one narrowly.", "cell": {"method": "Both lattices are from r²SCAN+rVV10 in VASP, and the electrode is strained to fit the film. This is the pair's smallest fit, whose faces needn't be those that would grow. The learned potential PET-MAD, with D3's dispersion, relaxed 32 placings and chose the endings and how the two lie. r²SCAN+rVV10 in our DFT code then relaxed the stack to 0.01 eV/Å, within any symmetry that it nearly had, and with the electrode's last 3 Å held where that potential left it. The DFT runs have no spin. It wasn't searched for unstable modes, and nothing tests whether the two would react.", "film": {"bulk_lattice_lengths_A": [4.099, 4.099, 6.889], "atoms": 30, "thickness_between_outer_atoms_A": 32.8, "plane_at_the_interface_before_relaxing": "1 Cl"}, "electrode": {"bulk_lattice_lengths_A": [2.905, 2.905, 2.833], "atoms": 16, "thickness_between_outer_atoms_A": 8.0, "plane_at_the_interface_before_relaxing": "2 C", "strain_in_the_plane": "+2.3% and −0.2%"}, "shortest_distance_across": "3.41 Å, from the electrode's W to the film's Cl"}, "definitions": "The permittivity is along the film's normal. For a film of thickness t, 1/C per area is t/(ε ε₀) plus this one interface's inverse capacitance, and a capacitor's other interface adds its own. t counts from where the film would begin if all its atoms had the density of its middle, and each Å by which that plane is moved into the film adds 11.29/ε m²/F. A negative value only means that the film acts thinner than t. The added oxide thickness is the same quantity in Å of SiO₂. The electrode's imperfect screening is included. A small part of that, the Fermi level's rise within its bands, was worked out from its levels outside the program. Here t counts from 1.92 Å above the electrode's highest atom. Our DFT code's own output counts t from the input's dielectric_boundary, midway between the two sides, and lacks that small part, so it prints another value.", "with_relaxed_ions": {"method": "r²SCAN+rVV10, on 6×6 k-points with 0.15 eV of Gaussian smearing. A charged sheet over the film draws in 3×10¹² electrons per cm², and the values come from a straight line through the potential's change in the film. The ions relax in its field, at 0 K, with the film free along its normal and in shear but clamped in its plane. Constant forces cancel those that the first relaxation left.", "program": "Our DFT code (PAW, 500 eV)", "known_error": "The permittivity was a median of 4% from measurements at room temperature, on 39 crystals, but four of the five measured above 30 came out 18 to 110% too high. The inverse capacitance failed its check, and in trials on about 40 stacks a thicker film, a tighter relaxation or an electrode's finer k-mesh moved it by up to 0.8 m²/F, but for one that then fell into another structure.", "errors_from_the_lines_bend_and_any_leak_alone": {"permittivity": 0.03, "inverse_capacitance_m2_per_F": 0.05}, "static_permittivity": 10.5, "inverse_interface_capacitance_m2_per_F": 4.3, "added_oxide_thickness_A": 1.5}, "with_frozen_ions": {"method": "r²SCAN+rVV10, on 6×6 k-points with 0.15 eV of Gaussian smearing. A charged sheet over the film draws in 3×10¹² electrons per cm², and the values come from a straight line through the potential's change in the film. The ions are frozen.", "program": "Our DFT code (PAW, 500 eV)", "known_error": "The permittivity was 5% too high on average, against 36 measured crystals. This inverse capacitance wasn't compared with measurements. A k-mesh twice as fine moved it by up to 0.3 m²/F on ten electrodes. VASP repeated it within 0.5 on five of the six stacks that had a value in both codes.", "errors_from_the_lines_bend_and_any_leak_alone": {"permittivity": 0.002, "inverse_capacitance_m2_per_F": 0.03}, "electronic_permittivity": 3.95, "inverse_interface_capacitance_m2_per_F": 5.7, "added_oxide_thickness_A": 2.0}, "bulk_crystal": {"method": "The dielectric response of the film's bulk crystal in r²SCAN+rVV10, along the film's normal, at 0 K and in a fixed cell", "program": "our DFT code", "known_error": "Against measurements, the electronic value was 5% too high on average (41 crystals). The static one was a median of 5% off (43), but up to 60% too high where a mode is soft, and over three times too high in rutile.", "pressure_at_this_lattice_GPa": 0.2, "static_permittivity": 10.5, "electronic_permittivity": 3.95}, "structure": {"about": "As relaxed above. The first 30 atoms are the film's.", "cell_in_the_plane_A": [[4.099, 0.0], [0.0, 4.099]], "symbols": "Cl La O O La Cl Cl La O O La Cl Cl La O O La Cl Cl La O O La Cl Cl La O O La Cl W C W C W C W C W C W C W C W C", "positions_A": "2.05 -0.01 49.62; 0.00 2.04 48.22; 0.00 -0.01 47.01; 2.05 2.04 47.01; 2.05 -0.01 45.80; 0.00 2.04 44.46; 2.05 -0.01 42.65; 0.00 2.04 41.32; 0.00 -0.01 40.11; 2.05 2.04 40.11; 2.05 -0.01 38.89; 0.00 2.04 37.56; 2.05 -0.01 35.75; 0.00 2.04 34.42; 0.00 -0.01 33.21; 2.05 2.04 33.21; 2.05 -0.01 31.99; 0.00 2.04 30.66; 2.05 -0.01 28.85; 0.00 2.04 27.52; 0.00 -0.01 26.31; 2.05 2.04 26.31; 2.05 -0.01 25.09; 0.00 2.04 23.76; 2.05 -0.01 21.95; 0.00 2.04 20.62; 0.00 4.09 19.41; 2.05 2.04 19.41; 2.05 4.09 18.20; 0.00 2.04 16.86; 3.07 3.06 6.00; 1.02 3.06 6.71; 2.05 4.09 8.41; 2.05 2.04 9.24; 3.07 3.06 10.92; 1.02 3.06 11.73; 2.05 4.09 13.44; 2.05 2.04 14.03; 1.02 1.02 6.00; 3.07 1.02 6.71; 4.10 2.04 8.41; 4.10 4.09 9.24; 1.02 1.02 10.92; 3.07 1.02 11.73; 4.10 2.04 13.45; 4.10 4.09 14.03"}, "run_times": ["structure search with the learned potential PET-MAD and D3 (46 atoms): 60 s on 16 vCPUs (Intel Xeon).", "r²SCAN+rVV10 relaxation of the stack in our DFT code (46 atoms): 94 s on 16 vCPUs (AMD EPYC).", "r²SCAN+rVV10 gating of the stack with frozen ions in our DFT code (46 atoms): 127 s on 16 vCPUs (AMD EPYC).", "r²SCAN+rVV10 gating of the stack with relaxed ions in our DFT code (46 atoms): 620 s on 16 vCPUs (AMD EPYC).", "r²SCAN+rVV10 dielectric response of the bulk crystal in our DFT code (6 atoms): 34 s on 16 vCPUs (AMD EPYC)."]}